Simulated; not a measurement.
{"formula": "ScSbO4", "space_group": "P2_1/c", "property": "lattice thermal conductivity", "of": {"temperature_K": 600}, "method": {"name": "the phonons' Boltzmann equation with three-phonon, four-phonon and isotope scattering, and wave-like tunnelling between branches, on forces from r²SCAN", "program": "The DFT code, phono3py 4.13 and FourPhonon 1.3, with our own scripts for the force constants", "known_error": "In our test of r²SCAN near 300 K on 44 crystals that are bonded in three dimensions, it lay typically 13% above single crystals' measured values and 50% above polycrystals', and one in ten was off by a factor of 2."}, "notes": ["The crystal is taken as perfectly ordered, and any mixing of its elements on one kind of site, as in a solid solution, would usually lower the conductivity, and greatly if their masses differ widely.", "The conductivity is a mean over directions, for the perfect lattice as it is at 0 K, whether or not that survives to this temperature.", "The force constants were fitted to the forces in 118 randomly displaced supercells, with Born charges found by perturbation theory with r²SCAN.", "The strongest bonds set the cubic forces' share, which says little of a loosely held atom.", "The carriers' medians are weighted by the heat that each mode carries, and that of the free path needn't be the product of the other two. These medians follow whichever modes still carry the heat, so more scattering can raise them.", "Branches are counted from the lowest at each wavevector.", "The phonons' mesh has 729 wavevectors, and a listed mode's share of the heat is that of all its equivalent wavevectors together. The modes nearest Γ also stand for the longer waves that the mesh misses, so their shares, and those of the lowest frequencies, depend on the mesh.", "Tunnelling between branches is in the conductivity, and is left out of the shares of the heat and of the medians.", "An element's sites are numbered in the order in which the structure lists them.", "Wavevectors q are in the reciprocal axes of the conventional cell.", "The values leave out spin–orbit coupling.", "The remaining notes are on the crystal's structure and ground state.", "The gap in r²SCAN is typically 20 to 30% too narrow, by our tests."], "values": {"conductivity_W_per_m_K": 9.8, "conductivity_by_axis_W_per_m_K": {"a": 9.3, "b": 9.2, "c": 11}, "principal_conductivities_W_per_m_K": [9.2, 9.2, 11], "isotopically_pure_conductivity_W_per_m_K": 9.8, "conductivity_in_100_nm_grains_W_per_m_K": 7.0, "conductivity_by_axis_within_one_100_nm_grain_W_per_m_K": {"a": 6.6, "b": 6.6, "c": 7.6}, "frequency_below_which_heat_is_carried_in_100_nm_grains_cm-1": {"50%": 114, "90%": 306}, "percent_of_heat_by_the_lowest_three_branches_in_100_nm_grains": 64, "lattice_thermal_diffusivity_mm2_per_s": 3.1, "isochoric_heat_capacity_MJ_per_m3_K": 3.21, "heat_carriers": {"median_free_path_nm": 27, "median_speed_km_per_s": 4.1, "median_lifetime_ps": 5.8, "percent_of_heat_capacity_that_carries_half_the_heat": 1.1}, "frequency_below_which_heat_is_carried_cm-1": {"50%": 94, "90%": 251}, "percent_of_heat_by_frequency_cm-1": {"0 to 50": 17, "50 to 100": 37, "100 to 150": 22, "150 to 200": 9, "200 to 250": 5, "250 to 300": 3, "300 to 350": 2, "350 to 400": 2, "over 400": 4}, "percent_of_heat_by_branch": {"1": 33, "2": 20, "3": 20, "4": 3, "5": 3, "6": 4, "7 to 36": 17}, "modes_that_carry_the_most_heat": [{"branch": 3, "at": "q = (0, 0, 1/9)", "equivalent_wavevectors": 2, "frequency_cm-1": 58, "speed_km_per_s": 8.2, "lifetime_ps": 25, "percent_of_heat": 2.5}, {"branch": 3, "at": "q = (1/9, 0, 0)", "equivalent_wavevectors": 2, "frequency_cm-1": 58, "speed_km_per_s": 8.3, "lifetime_ps": 23, "percent_of_heat": 2.2}, {"branch": 1, "at": "q = (0, 1/9, 0)", "equivalent_wavevectors": 2, "frequency_cm-1": 34, "speed_km_per_s": 4.3, "lifetime_ps": 59, "percent_of_heat": 2.0}, {"branch": 1, "at": "q = (1/9, 0, −1/9)", "equivalent_wavevectors": 2, "frequency_cm-1": 35, "speed_km_per_s": 4.3, "lifetime_ps": 64, "percent_of_heat": 1.8}, {"branch": 1, "at": "q = (0, 0, 1/9)", "equivalent_wavevectors": 2, "frequency_cm-1": 30, "speed_km_per_s": 4.2, "lifetime_ps": 72, "percent_of_heat": 1.8}, {"branch": 1, "at": "q = (1/9, 1/9, 0)", "equivalent_wavevectors": 4, "frequency_cm-1": 39, "speed_km_per_s": 4.2, "lifetime_ps": 36, "percent_of_heat": 1.8}, {"branch": 1, "at": "q = (0, 1/9, 1/9)", "equivalent_wavevectors": 4, "frequency_cm-1": 39, "speed_km_per_s": 4.1, "lifetime_ps": 35, "percent_of_heat": 1.6}, {"branch": 3, "at": "q = (0, 1/9, 1/9)", "equivalent_wavevectors": 4, "frequency_cm-1": 85, "speed_km_per_s": 7.8, "lifetime_ps": 8.8, "percent_of_heat": 1.5}], "heat_capacity_weighted_anharmonic_linewidth_percent_of_frequency": 2.5, "cubic_forces_at_classical_thermal_displacements_percent_of_harmonic": 19, "four_phonon_percent_of_heat_carrying_phonons_scattering": 6, "tunnelling_percent_of_conductivity": 6}, "structure": {"cell": {"a": 5.707, "b": 4.729, "c": 5.656, "beta": 111.65}, "sites": [["Sc", "2a", 0, 0, 0], ["Sb", "2d", 0.5, 0, 0.5], ["O", "4e", 0.1703, 0.18, 0.3637], ["O", "4e", 0.3566, 0.7119, 0.6685]], "relaxed_in": "r²SCAN", "starting_structure": "a calculated one from the Open Quantum Materials Database"}, "ground_state": {"method": "r²SCAN", "program": "dft", "energy_above_hull_meV_per_atom": 0, "magnetic_order": "none"}, "notes_on_the_results": {"notes": ["The direction of the lowest principal value lies along b.", "The conductivity would be 7% higher without four-phonon scattering, and unchanged in the relaxation-time approximation.", "Our own correction for the longest sound waves, which phono3py's mesh samples poorly, gives 12% of the conductivity.", "The grains' walls are taken to scatter every phonon. The conductivity in grains includes 0.58 W/(m K) of tunnelling, which was calculated again with the walls' scattering added to the modes' widths. The values by axis within one grain include tunnelling.", "Tunnelling isn't calculated again for the mean values without four-phonon scattering and with one isotope of each element, but is held at 0.58 W/(m K).", "By the fitted force constants, the lowest optical mode at Γ is 123 cm⁻¹, with 100% of its kinetic energy on O (68% on O2 and 32% on O1); and the lowest mode of the waves that double the cell, at q = (1/2, 1/2, 1/2), is 91 cm⁻¹, with 56% of its kinetic energy on Sb, 30% on Sc and 15% on O. A mode can be low because its atoms are heavy, so these shares needn't show which atom is held most loosely.", "A separate calculation of its harmonic spectrum, by frozen waves, found no imaginary mode at its own wavevectors."]}, "run_times": {"this_property": ["Drawing of randomly displaced supercells: 1 s on 4 vCPUs (Intel Xeon).", "r²SCAN single point, 84 runs: from 10 s (36 atoms, 6 k-points) to 26 s (60 atoms, 6 k-points) on 4 vCPUs (AMD EPYC), summing to 26 min.", "r²SCAN single point, 38 runs: from 7 s to 15 s (both of those: 48 atoms, 12 k-points) on 16 vCPUs (AMD EPYC), summing to 6.7 min.", "r²SCAN DFPT permittivity and Born charges with their ground state (12 atoms, 96 k-points, further k-points of its own for the field's response): 12 s on 16 vCPUs (AMD EPYC).", "phono3py and FourPhonon, phonon Boltzmann transport with three-phonon scattering and randomly sampled four-phonon processes, after a fit of force constants to given forces (12 atoms, 729 three-phonon q-points): 7.0 min on 16 vCPUs (AMD EPYC).", "Together these used 5.4 vCPU-hours."]}}